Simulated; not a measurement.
{"material": "amorphous Ti₀.₆Si₀.₄O₂ on InGaAs₂", "family": "amorphous insulators on silicon, germanium and other cubic channels", "design": {"channel": "InGaAs2", "host": "Ti", "guest": "Si", "share": 0.4, "nitrogen": 0}, "what": "one periodic stack of amorphous Ti₀.₆Si₀.₄O₂ and InGaAs₂(001), with two interfaces", "formula": "Ga24In24Ti30As40O112Si20", "method": "A stack is periodic, with two abrupt interfaces on InGaAs₂(001), and has no native oxide, interlayer, hydrogen or fixed charge. Both of the channel's faces end in Ga and In. The insulator has just enough extra anions to take the electrons of the faces' cut bonds. The channel is an unstrained, ordered cell of eight atoms, and not a random alloy. The insulator was melted and quenched between the faces by the learned potential PET-MAD, with every mass set to 25 u, under restraints that keep the channel whole, its back bonds free of anions, the anions apart and the film unpolarised. Then r²SCAN relaxed it for up to about eight steps at one k-point, with the channel's inner planes held, and lined up the two sides by the potentials at their atoms. The insulator's edges are medians over 6 cells of the glass alone, which PET-MAD quenched and r²SCAN relaxed. They are from PBE0 with 1/ε∞ of exact exchange, in one snapshot of PET-MAD's zero-point and 300 K vibrations. The channel's edges are HSE06's at r²SCAN's lattice, with the valence edge raised as spin–orbit coupling raises r²SCAN's. The code is our DFT code, but for the channel's lattice and spin–orbit shift and the glass's ε∞, which are VASP's.", "check_against_measurements": {"summary": "This method failed its check, against internal photoemission from one group on 12 channels and photoemission from seven groups on silicon. Between channels, a change in the insulator's conduction edge over the channel's valence edge was 0.68 eV off (root mean square), where 0.5 was allowed and predicting no change gives 0.70. A change of insulator was 0.69 eV off for electrons, against 0.64, and 0.87 for holes, against 0.92. Without silica, both were about twice as far off as predicting no change. Against internal photoemission, the conduction edges of insulators other than silica lay 0.5 eV too low on silicon, on average, and 0.5 eV too high on germanium. Barriers for holes were 0.7 eV too high on average, and Al₂O₃'s and HfO₂'s on silicon 0.9 to 2.3 eV too high. Nine of the alloy channels weren't compared, SiGe among them. The channel's gap, which the barrier for electrons subtracts, is unchecked, as are the density, the permittivity and the bonds.", "properties": {}}, "caveats": ["The potential feels no long-range field, and it sets where the ions near the interface end up, and so the interface's dipole. Melting eight pairs again in r²SCAN moved their mean barriers by up to 0.7 eV, and the standard errors leave that out.", "A stack has a gap if r²SCAN gives it over 0.3 eV at its one k-point. The others are averaged in, and the mean is unsound if they are the majority.", "By our own rule, a cell is partly crystallised if its cations' strongest Bragg peak is over half a perfect crystal's. Glassy ones have 0.15 to 0.4 of it, and some lie between.", "The hybrid's gaps of these glasses can miss those of real films by about 2 eV either way. Silica's is 9.9 eV against a measured 8.9 (Afanas'ev and Stesmans, 2000)."], "this_stack": {"electron_barrier_ev": 2.272, "hole_barrier_ev": 3.326, "r2scan_gap_at_one_k_point_ev": 1.557}, "mean_of_all_stacks": {"electron_barrier_ev": 2.17, "hole_barrier_ev": 3.428, "percent_with_a_gap": 100.0}, "partly_crystallised": false, "strongest_bragg_peak_of_the_cations": 0.232, "mean_atom_of_the_channel_faces": {"bonds_to_insulator_anions": 2.25, "bonds_to_insulator_cations": 0.312, "bonds_along_the_face": 0.0, "share_with_under_four_bonds": 0.0}, "largest_force_left_ev_angstrom": 0.138, "quench_ps": 14.1, "structure_from_learned_potential": {"lattice_angstrom": [[11.782, 0.0, 0.0], [0.0, 11.782, 0.0], [0.0, 0.0, 33.231]], "sites_fractional": [["Ga", 0.0276, 0.0171, 0.446], ["In", 0.2412, 0.2614, 0.4469], ["Ga", 0.0124, 0.5248, 0.4365], ["In", 0.2484, 0.7325, 0.4348], ["Ga", 0.4903, 0.029, 0.4408], ["In", 0.7982, 0.2865, 0.4344], ["Ga", 0.5268, 0.474, 0.446], ["In", 0.7659, 0.7698, 0.4442], ["As", 0.1162, 0.3819, 0.3972], ["As", 0.3807, 0.1498, 0.3961], ["As", 0.1154, 0.8756, 0.3985], ["As", 0.4043, 0.6121, 0.402], ["As", 0.6258, 0.3687, 0.3937], ["As", 0.9043, 0.1261, 0.399], ["As", 0.6034, 0.877, 0.4035], ["As", 0.8853, 0.6425, 0.3952], ["Ga", 0.0063, 0.2543, 0.3527], ["In", 0.2533, 0.0066, 0.3558], ["Ga", 0.004, 0.7565, 0.3522], ["In", 0.2575, 0.5033, 0.355], ["Ga", 0.5038, 0.2529, 0.3516], ["In", 0.7486, 0.9994, 0.3582], ["Ga", 0.5024, 0.7501, 0.3557], ["In", 0.754, 0.5077, 0.3535], ["As", 0.1151, 0.125, 0.3102], ["As", 0.385, 0.375, 0.3102], ["As", 0.1151, 0.625, 0.3102], ["As", 0.385, 0.875, 0.3102], ["As", 0.6151, 0.125, 0.3102], ["As", 0.885, 0.375, 0.3102], ["As", 0.6151, 0.625, 0.3102], ["As", 0.885, 0.875, 0.3102], ["Ga", 0.0, 0.0, 0.2659], ["In", 0.25, 0.25, 0.2659], ["Ga", 0.0, 0.5, 0.2659], ["In", 0.25, 0.75, 0.2659], ["Ga", 0.5, 0.0, 0.2659], ["In", 0.75, 0.25, 0.2659], ["Ga", 0.5, 0.5, 0.2659], ["In", 0.75, 0.75, 0.2659], ["As", 0.1151, 0.375, 0.2216], ["As", 0.385, 0.125, 0.2216], ["As", 0.1151, 0.875, 0.2216], ["As", 0.385, 0.625, 0.2216], ["As", 0.6151, 0.375, 0.2216], ["As", 0.885, 0.125, 0.2216], ["As", 0.6151, 0.875, 0.2216], ["As", 0.885, 0.625, 0.2216], ["Ga", 0.0, 0.25, 0.1773], ["In", 0.25, 0.0, 0.1773], ["Ga", 0.0, 0.75, 0.1773], ["In", 0.25, 0.5, 0.1773], ["Ga", 0.5, 0.25, 0.1773], ["In", 0.75, 0.0, 0.1773], ["Ga", 0.5, 0.75, 0.1773], ["In", 0.75, 0.5, 0.1773], ["As", 0.1151, 0.125, 0.1329], ["As", 0.385, 0.375, 0.1329], ["As", 0.1151, 0.625, 0.1329], ["As", 0.385, 0.875, 0.1329], ["As", 0.6151, 0.125, 0.1329], ["As", 0.885, 0.375, 0.1329], ["As", 0.6151, 0.625, 0.1329], ["As", 0.885, 0.875, 0.1329], ["Ga", 0.0008, 0.0027, 0.0893], ["In", 0.2467, 0.2511, 0.087], ["Ga", 0.9961, 0.5088, 0.0903], ["In", 0.2513, 0.7489, 0.0843], ["Ga", 0.4956, 0.0001, 0.0892], ["In", 0.744, 0.2558, 0.0885], ["Ga", 0.4933, 0.5068, 0.09], ["In", 0.7406, 0.7601, 0.0893], ["As", 0.1163, 0.397, 0.0461], ["As", 0.3674, 0.102, 0.0451], ["As", 0.1053, 0.8816, 0.0404], ["As", 0.4005, 0.6303, 0.0402], ["As", 0.5949, 0.374, 0.047], ["As", 0.8942, 0.1388, 0.0472], ["As", 0.6085, 0.8798, 0.0413], ["As", 0.8785, 0.6359, 0.0473], ["Ga", 0.0017, 0.274, 0.0038], ["In", 0.2242, 0.9953, 0.9868], ["Ga", 0.9654, 0.7755, 0.999], ["In", 0.2777, 0.4859, 0.9999], ["Ga", 0.4687, 0.241, 0.0058], ["In", 0.7588, 0.013, 0.008], ["Ga", 0.5413, 0.7398, 0.9865], ["In", 0.7274, 0.5137, 0.0101], ["O", 0.241, 0.0768, 0.8408], ["O", 0.3282, 0.8238, 0.7969], ["O", 0.9856, 0.028, 0.4993], ["Ti", 0.0243, 0.5352, 0.5845], ["O", 0.2913, 0.1728, 0.5054], ["O", 0.4243, 0.7722, 0.9534], ["O", 0.5189, 0.3425, 0.6323], ["Ti", 0.0727, 0.0309, 0.5533], ["O", 0.0852, 0.6318, 0.6171], ["Ti", 0.8813, 0.0626, 0.85], ["O", 0.8719, 0.6238, 0.7319], ["O", 0.1122, 0.5632, 0.5385], ["O", 0.6723, 0.2549, 0.7634], ["O", 0.9343, 0.1485, 0.6455], ["Ti", 0.329, 0.8332, 0.5459], ["Ti", 0.7035, 0.6417, 0.9255], ["O", 0.2995, 0.9933, 0.6592], ["O", 0.1225, 0.1993, 0.9795], ["Ti", 0.6021, 0.9, 0.7538], ["O", 0.9308, 0.8108, 0.6093], ["O", 0.8227, 0.748, 0.904], ["Si", 0.6676, 0.3737, 0.8744], ["O", 0.7272, 0.8124, 0.7409], ["Ti", 0.4207, 0.9871, 0.6258], ["Ti", 0.8303, 0.1031, 0.6072], ["O", 0.2292, 0.8669, 0.9391], ["O", 0.7577, 0.1202, 0.8433], ["O", 0.4583, 0.7566, 0.5616], ["Ti", 0.4201, 0.4637, 0.8343], ["O", 0.2067, 0.7639, 0.5679], ["O", 0.9114, 0.0285, 0.5673], ["O", 0.2931, 0.4667, 0.8609], ["O", 0.8889, 0.2676, 0.7947], ["O", 0.2813, 0.7539, 0.4967], ["Si", 0.0969, 0.351, 0.7026], ["O", 0.706, 0.2213, 0.6121], ["O", 0.1442, 0.8253, 0.6603], ["O", 0.803, 0.8373, 0.5395], ["Ti", 0.21, 0.2953, 0.5402], ["Ti", 0.7753, 0.8887, 0.9291], ["O", 0.2328, 0.5299, 0.943], ["O", 0.047, 0.8218, 0.8782], ["Si", 0.6436, 0.1833, 0.5033], ["Ti", 0.028, 0.3219, 0.8082], ["O", 0.1528, 0.2375, 0.7928], ["O", 0.8306, 0.5688, 0.9588], ["O", 0.0059, 0.457, 0.7067], ["O", 0.54, 0.4478, 0.5619], ["Ti", 0.3457, 0.3208, 0.7579], ["Ti", 0.7805, 0.5016, 0.4958], ["O", 0.4522, 0.4044, 0.4868], ["O", 0.6104, 0.6588, 0.8838], ["O", 0.0668, 0.4119, 0.8491], ["Si", 0.5265, 0.9926, 0.8814], ["O", 0.2204, 0.3601, 0.7237], ["Ti", 0.0311, 0.2846, 0.6073], ["O", 0.9572, 0.6776, 0.8275], ["O", 0.898, 0.9318, 0.8143], ["O", 0.3708, 0.9611, 0.5757], ["Ti", 0.5449, 0.7341, 0.6076], ["O", 0.536, 0.0898, 0.9146], ["O", 0.4619, 0.2423, 0.7334], ["Ti", 0.6266, 0.7775, 0.8462], ["Ti", 0.9649, 0.9521, 0.7652], ["O", 0.7831, 0.436, 0.5444], ["O", 0.5171, 0.5853, 0.6236], ["O", 0.1174, 0.175, 0.5691], ["Ti", 0.1258, 0.7408, 0.9125], ["O", 0.8694, 0.9508, 0.8896], ["Ti", 0.1385, 0.6915, 0.5155], ["Si", 0.884, 0.7271, 0.5345], ["Si", 0.2655, 0.0458, 0.4892], ["O", 0.1135, 0.3845, 0.577], ["O", 0.6099, 0.5998, 0.971], ["O", 0.7243, 0.2884, 0.4891], ["O", 0.3975, 0.449, 0.7773], ["O", 0.8905, 0.0514, 0.7328], ["O", 0.2909, 0.7389, 0.8854], ["O", 0.5464, 0.2398, 0.532], ["O", 0.3504, 0.3418, 0.5538], ["O", 0.0085, 0.7764, 0.5214], ["O", 0.6371, 0.9075, 0.881], ["Si", 0.8066, 0.8301, 0.6301], ["O", 0.4911, 0.8515, 0.6365], ["Si", 0.2412, 0.2309, 0.955], ["O", 0.2002, 0.9673, 0.5218], ["O", 0.8749, 0.3352, 0.9779], ["O", 0.108, 0.6044, 0.8819], ["O", 0.192, 0.6331, 0.806], ["O", 0.4168, 0.9147, 0.8908], ["O", 0.9022, 0.6224, 0.5651], ["Si", 0.768, 0.3285, 0.7856], ["O", 0.0024, 0.4757, 0.7824], ["O", 0.8895, 0.4413, 0.4607], ["O", 0.9557, 0.8206, 0.7388], ["Si", 0.1993, 0.9317, 0.6843], ["O", 0.8043, 0.4279, 0.7533], ["O", 0.3769, 0.9751, 0.4749], ["O", 0.0253, 0.2475, 0.7243], ["O", 0.0183, 0.4364, 0.924], ["O", 0.8631, 0.8836, 0.9764], ["O", 0.7799, 0.968, 0.6294], ["O", 0.9327, 0.4221, 0.614], ["O", 0.5922, 0.1239, 0.4634], ["O", 0.0954, 0.0177, 0.7836], ["O", 0.72, 0.085, 0.5261], ["O", 0.723, 0.3698, 0.8294], ["O", 0.6542, 0.5361, 0.4695], ["Si", 0.6395, 0.159, 0.9343], ["O", 0.1003, 0.0241, 0.6936], ["O", 0.3594, 0.0306, 0.7687], ["Ti", 0.0856, 0.7945, 0.6122], ["Si", 0.5624, 0.4603, 0.6105], ["Ti", 0.3112, 0.7034, 0.8293], ["Si", 0.3496, 0.8971, 0.7561], ["Ti", 0.0662, 0.5723, 0.8288], ["O", 0.0443, 0.7212, 0.9567], ["O", 0.3357, 0.3108, 0.982], ["Ti", 0.9005, 0.8002, 0.8554], ["O", 0.5096, 0.1148, 0.629], ["O", 0.2131, 0.3053, 0.9158], ["O", 0.8213, 0.9259, 0.4645], ["O", 0.6032, 0.0535, 0.7429], ["O", 0.2443, 0.8794, 0.726], ["Ti", 0.1731, 0.4522, 0.9026], ["O", 0.5647, 0.8532, 0.8035], ["O", 0.1123, 0.6285, 0.4609], ["Ti", 0.8766, 0.4358, 0.9362], ["O", 0.4407, 0.6227, 0.8281], ["O", 0.176, 0.0793, 0.4516], ["O", 0.1039, 0.3101, 0.6557], ["Si", 0.5879, 0.2234, 0.6403], ["O", 0.596, 0.2081, 0.9767], ["O", 0.6979, 0.7643, 0.6097], ["O", 0.1069, 0.9454, 0.594], ["O", 0.8251, 0.6605, 0.4949], ["O", 0.4658, 0.8602, 0.7325], ["Si", 0.3494, 0.826, 0.9188], ["O", 0.6639, 0.7929, 0.9506], ["O", 0.6975, 0.456, 0.6198], ["Si", 0.13, 0.115, 0.8161], ["O", 0.1663, 0.3517, 0.4943], ["Si", 0.8421, 0.7555, 0.7219], ["O", 0.3777, 0.2563, 0.8089], ["Si", 0.9192, 0.4986, 0.7425], ["Ti", 0.7976, 0.3678, 0.5923], ["Ti", 0.9846, 0.1216, 0.6978], ["O", 0.8258, 0.7763, 0.6744], ["Si", 0.5907, 0.1885, 0.7321], ["O", 0.8944, 0.2409, 0.5793], ["Si", 0.4733, 0.3586, 0.5327], ["O", 0.5035, 0.0566, 0.8395], ["O", 0.2972, 0.1081, 0.9481], ["Ti", 0.8325, 0.9779, 0.5159], ["O", 0.6812, 0.2605, 0.904], ["O", 0.7327, 0.0567, 0.9455], ["Ti", 0.3762, 0.1057, 0.8159], ["O", 0.7609, 0.7609, 0.8284], ["O", 0.7439, 0.4665, 0.9002], ["O", 0.6341, 0.211, 0.6861], ["O", 0.0203, 0.1539, 0.8432], ["O", 0.5365, 0.4082, 0.8666]]}, "structure_after_r2scan": {"lattice_angstrom": [[11.782, 0.0, 0.0], [0.0, 11.782, 0.0], [0.0, 0.0, 33.231]], "sites_fractional": [["Ga", 0.0075, 0.9971, 0.4495], ["In", 0.2294, 0.2442, 0.4488], ["Ga", 0.0065, 0.5154, 0.4359], ["In", 0.2445, 0.7237, 0.4359], ["Ga", 0.4822, 0.0162, 0.4411], ["In", 0.7924, 0.2771, 0.4347], ["Ga", 0.5228, 0.4618, 0.4466], ["In", 0.7755, 0.7702, 0.4434], ["As", 0.1152, 0.3738, 0.3983], ["As", 0.3757, 0.1432, 0.3975], ["As", 0.1126, 0.8683, 0.4], ["As", 0.4042, 0.6074, 0.4032], ["As", 0.6233, 0.3618, 0.3939], ["As", 0.9037, 0.121, 0.3994], ["As", 0.6044, 0.8711, 0.4046], ["As", 0.8848, 0.637, 0.3944], ["Ga", 0.0035, 0.2509, 0.353], ["In", 0.2481, 0.0009, 0.3565], ["Ga", 0.0036, 0.754, 0.352], ["In", 0.255, 0.5002, 0.3558], ["Ga", 0.4985, 0.2478, 0.352], ["In", 0.7468, 0.9987, 0.3585], ["Ga", 0.5012, 0.7466, 0.3559], ["In", 0.7496, 0.5031, 0.3537], ["As", 0.1151, 0.125, 0.3102], ["As", 0.385, 0.375, 0.3102], ["As", 0.1151, 0.625, 0.3102], ["As", 0.385, 0.875, 0.3102], ["As", 0.6151, 0.125, 0.3102], ["As", 0.885, 0.375, 0.3102], ["As", 0.6151, 0.625, 0.3102], ["As", 0.885, 0.875, 0.3102], ["Ga", 0.0, 0.0, 0.2659], ["In", 0.25, 0.25, 0.2659], ["Ga", 0.0, 0.5, 0.2659], ["In", 0.25, 0.75, 0.2659], ["Ga", 0.5, 0.0, 0.2659], ["In", 0.75, 0.25, 0.2659], ["Ga", 0.5, 0.5, 0.2659], ["In", 0.75, 0.75, 0.2659], ["As", 0.1151, 0.375, 0.2216], ["As", 0.385, 0.125, 0.2216], ["As", 0.1151, 0.875, 0.2216], ["As", 0.385, 0.625, 0.2216], ["As", 0.6151, 0.375, 0.2216], ["As", 0.885, 0.125, 0.2216], ["As", 0.6151, 0.875, 0.2216], ["As", 0.885, 0.625, 0.2216], ["Ga", 0.0, 0.25, 0.1773], ["In", 0.25, 0.0, 0.1773], ["Ga", 0.0, 0.75, 0.1773], ["In", 0.25, 0.5, 0.1773], ["Ga", 0.5, 0.25, 0.1773], ["In", 0.75, 0.0, 0.1773], ["Ga", 0.5, 0.75, 0.1773], ["In", 0.75, 0.5, 0.1773], ["As", 0.1151, 0.125, 0.1329], ["As", 0.385, 0.375, 0.1329], ["As", 0.1151, 0.625, 0.1329], ["As", 0.385, 0.875, 0.1329], ["As", 0.6151, 0.125, 0.1329], ["As", 0.885, 0.375, 0.1329], ["As", 0.6151, 0.625, 0.1329], ["As", 0.885, 0.875, 0.1329], ["Ga", 0.0018, 0.0023, 0.0892], ["In", 0.2499, 0.247, 0.0867], ["Ga", 0.997, 0.5083, 0.09], ["In", 0.2516, 0.7471, 0.0851], ["Ga", 0.4971, 0.9999, 0.0891], ["In", 0.7434, 0.2546, 0.0887], ["Ga", 0.4952, 0.5043, 0.0892], ["In", 0.7458, 0.7533, 0.0887], ["As", 0.1178, 0.3941, 0.0472], ["As", 0.3697, 0.0979, 0.0435], ["As", 0.108, 0.8777, 0.0413], ["As", 0.3943, 0.6251, 0.0402], ["As", 0.5964, 0.3712, 0.0458], ["As", 0.8935, 0.1371, 0.0476], ["As", 0.6113, 0.8773, 0.0428], ["As", 0.8811, 0.6293, 0.0448], ["Ga", 0.9971, 0.2762, 0.0055], ["In", 0.2328, 0.9762, 0.986], ["Ga", 0.9724, 0.771, 0.9987], ["In", 0.2704, 0.4818, 0.9974], ["Ga", 0.4685, 0.242, 0.0044], ["In", 0.7674, 0.0003, 0.0088], ["Ga", 0.5391, 0.7331, 0.993], ["In", 0.7409, 0.4963, 0.007], ["O", 0.2468, 0.0758, 0.8441], ["O", 0.3267, 0.7915, 0.8007], ["O", 0.9858, 0.0296, 0.5047], ["Ti", 0.0152, 0.5221, 0.5852], ["O", 0.2826, 0.1551, 0.5091], ["O", 0.4369, 0.7504, 0.953], ["O", 0.5089, 0.3214, 0.6271], ["Ti", 0.0705, 0.0183, 0.5565], ["O", 0.0736, 0.6164, 0.6189], ["Ti", 0.8821, 0.0519, 0.84], ["O", 0.8598, 0.6135, 0.7321], ["O", 0.1025, 0.5449, 0.5394], ["O", 0.6725, 0.2341, 0.7568], ["O", 0.9001, 0.1056, 0.6566], ["Ti", 0.3178, 0.8151, 0.5479], ["Ti", 0.7053, 0.6633, 0.9307], ["O", 0.296, 0.9752, 0.6635], ["O", 0.1136, 0.2053, 0.9789], ["Ti", 0.5965, 0.8865, 0.7562], ["O", 0.9219, 0.7945, 0.6116], ["O", 0.8303, 0.7542, 0.9049], ["Si", 0.6538, 0.3317, 0.8713], ["O", 0.7226, 0.8018, 0.7431], ["Ti", 0.4135, 0.9627, 0.6279], ["Ti", 0.8164, 0.0783, 0.6118], ["O", 0.2381, 0.8414, 0.941], ["O", 0.7554, 0.0735, 0.8225], ["O", 0.45, 0.738, 0.5611], ["Ti", 0.4153, 0.4232, 0.8348], ["O", 0.1976, 0.7453, 0.5704], ["O", 0.9067, 0.0097, 0.571], ["O", 0.291, 0.4522, 0.861], ["O", 0.8747, 0.2685, 0.8011], ["O", 0.2731, 0.7389, 0.4984], ["Si", 0.0804, 0.3383, 0.7065], ["O", 0.6972, 0.1981, 0.6117], ["O", 0.1383, 0.8103, 0.6637], ["O", 0.7988, 0.8259, 0.5385], ["Ti", 0.2081, 0.279, 0.5424], ["Ti", 0.7901, 0.8937, 0.9274], ["O", 0.2159, 0.5244, 0.9409], ["O", 0.052, 0.8018, 0.8841], ["Si", 0.6401, 0.1651, 0.5031], ["Ti", 0.0259, 0.3022, 0.8011], ["O", 0.1784, 0.2259, 0.789], ["O", 0.8204, 0.5575, 0.9493], ["O", 0.9888, 0.4434, 0.704], ["O", 0.5426, 0.4297, 0.5582], ["Ti", 0.3255, 0.3006, 0.7601], ["Ti", 0.7793, 0.4898, 0.4973], ["O", 0.4452, 0.3824, 0.4848], ["O", 0.6215, 0.6586, 0.8859], ["O", 0.0747, 0.3917, 0.8409], ["Si", 0.5238, 0.9731, 0.8879], ["O", 0.2081, 0.3527, 0.7218], ["Ti", 0.0308, 0.2712, 0.6095], ["O", 0.9689, 0.675, 0.8243], ["O", 0.9354, 0.9151, 0.8126], ["O", 0.3564, 0.9408, 0.5791], ["Ti", 0.5354, 0.7122, 0.6063], ["O", 0.5269, 0.0485, 0.928], ["O", 0.447, 0.2206, 0.7371], ["Ti", 0.64, 0.7772, 0.8486], ["Ti", 0.9943, 0.9346, 0.7618], ["O", 0.7963, 0.4112, 0.5449], ["O", 0.5083, 0.5623, 0.621], ["O", 0.1153, 0.1614, 0.5739], ["Ti", 0.1319, 0.7086, 0.9148], ["O", 0.8729, 0.9595, 0.8853], ["Ti", 0.1315, 0.6735, 0.5158], ["Si", 0.8786, 0.7141, 0.5338], ["Si", 0.2557, 0.0303, 0.4908], ["O", 0.1173, 0.3712, 0.5826], ["O", 0.6218, 0.6062, 0.977], ["O", 0.7213, 0.2699, 0.49], ["O", 0.3746, 0.4287, 0.7768], ["O", 0.9095, 0.0479, 0.7412], ["O", 0.2959, 0.7068, 0.8875], ["O", 0.54, 0.2191, 0.5313], ["O", 0.3491, 0.3293, 0.5536], ["O", 0.0045, 0.7624, 0.5221], ["O", 0.6446, 0.9051, 0.8836], ["Si", 0.7923, 0.8064, 0.6289], ["O", 0.4842, 0.8264, 0.6378], ["Si", 0.2343, 0.2247, 0.9557], ["O", 0.1941, 0.9501, 0.5241], ["O", 0.87, 0.3463, 0.9811], ["O", 0.1021, 0.5846, 0.8783], ["O", 0.1956, 0.6011, 0.803], ["O", 0.4204, 0.8841, 0.8896], ["O", 0.8931, 0.6106, 0.5653], ["Si", 0.7539, 0.313, 0.7833], ["O", 0.9915, 0.4654, 0.7792], ["O", 0.882, 0.4325, 0.4602], ["O", 0.9501, 0.8112, 0.7331], ["Si", 0.1965, 0.9137, 0.6886], ["O", 0.7918, 0.4149, 0.7522], ["O", 0.3681, 0.9628, 0.4753], ["O", 0.0145, 0.2465, 0.7362], ["O", 0.0124, 0.4081, 0.9172], ["O", 0.8793, 0.886, 0.9754], ["O", 0.7571, 0.9419, 0.627], ["O", 0.9297, 0.4065, 0.6153], ["O", 0.5913, 0.1031, 0.4637], ["O", 0.1245, 0.0022, 0.7818], ["O", 0.7181, 0.0682, 0.5266], ["O", 0.6817, 0.3424, 0.8233], ["O", 0.6478, 0.5139, 0.4746], ["Si", 0.6296, 0.1387, 0.9353], ["O", 0.0959, 0.0069, 0.6995], ["O", 0.3666, 0.0045, 0.7774], ["Ti", 0.0778, 0.7798, 0.6153], ["Si", 0.5572, 0.4397, 0.6072], ["Ti", 0.3156, 0.6633, 0.8309], ["Si", 0.3479, 0.8736, 0.7622], ["Ti", 0.0658, 0.5546, 0.824], ["O", 0.0507, 0.6982, 0.9597], ["O", 0.3294, 0.3061, 0.9822], ["Ti", 0.9181, 0.7939, 0.8535], ["O", 0.4994, 0.0921, 0.6261], ["O", 0.2155, 0.2945, 0.9147], ["O", 0.8571, 0.9162, 0.4648], ["O", 0.5901, 0.0366, 0.7411], ["O", 0.2419, 0.8632, 0.7308], ["Ti", 0.1661, 0.4355, 0.8999], ["O", 0.5641, 0.8458, 0.8074], ["O", 0.1075, 0.6161, 0.4619], ["Ti", 0.8712, 0.419, 0.9316], ["O", 0.442, 0.5846, 0.8269], ["O", 0.1639, 0.0656, 0.4548], ["O", 0.0707, 0.261, 0.6646], ["Si", 0.5746, 0.2024, 0.6373], ["O", 0.5904, 0.2201, 0.9712], ["O", 0.6898, 0.737, 0.6062], ["O", 0.1008, 0.929, 0.5969], ["O", 0.8212, 0.6499, 0.494], ["O", 0.4615, 0.8365, 0.7369], ["Si", 0.3549, 0.7972, 0.9192], ["O", 0.6746, 0.804, 0.9538], ["O", 0.6915, 0.4341, 0.6187], ["Si", 0.1472, 0.1056, 0.8126], ["O", 0.155, 0.3316, 0.4976], ["Si", 0.8325, 0.7454, 0.7212], ["O", 0.3898, 0.2521, 0.8145], ["Si", 0.905, 0.4874, 0.7408], ["Ti", 0.7957, 0.3476, 0.5931], ["Ti", 0.9876, 0.1175, 0.7015], ["O", 0.8025, 0.7571, 0.674], ["Si", 0.576, 0.171, 0.7306], ["O", 0.8964, 0.2171, 0.5877], ["Si", 0.4703, 0.3399, 0.5307], ["O", 0.5036, 0.0555, 0.8501], ["O", 0.2871, 0.1004, 0.949], ["Ti", 0.837, 0.9693, 0.5197], ["O", 0.6574, 0.2063, 0.8937], ["O", 0.7364, 0.0545, 0.9483], ["Ti", 0.3851, 0.0988, 0.8209], ["O", 0.7734, 0.7649, 0.8292], ["O", 0.7556, 0.3963, 0.8951], ["O", 0.6098, 0.1946, 0.6839], ["O", 0.0254, 0.1469, 0.8315], ["O", 0.5264, 0.3841, 0.8726]]}, "definitions": "The barrier for holes is the channel's valence edge less the insulator's, and that for electrons is the insulator's conduction edge less the channel's. By our own rule, the glass's valence edge passes over one filled level for every 20 anions, which in oxides usually puts it 0.2 to 0.7 eV under the highest, and with nitrogen can put it further. Its conduction edge passes over up to as many empty levels that are spread over fewer than ten atoms.", "run_times": ["r²SCAN and HSE06 on the channel's crystal in our DFT code (8 atoms): 279 s on 16 vCPUs (AMD EPYC).", "melt, quench and vibrations of the glass with PET-MAD, 6 runs (105 atoms): 3,016 to 3,149 s each on 4 vCPUs (AMD EPYC).", "r²SCAN relaxation of the glass in our DFT code, 6 runs (105 atoms): 225 to 812 s each on 16 vCPUs (AMD EPYC, Intel Xeon).", "levels of the glass in our DFT code, once with HSE06 and twice with dielectric-dependent PBE0, 6 runs (105 atoms): 251 to 456 s each on 16 vCPUs (AMD EPYC, Intel Xeon).", "melt and quench of the insulator on the channel with PET-MAD, 10 runs (250 atoms): 1,207 to 1,949 s each on 16 vCPUs (AMD EPYC).", "r²SCAN relaxation of the stack in our DFT code, 10 runs (250 atoms): 204 to 811 s each on 16 vCPUs (AMD EPYC, Intel Xeon)."]}